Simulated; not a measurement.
{"formula": "W2SiP", "space_group": "P4mm", "property": "Bader charges", "method": {"name": "r²SCAN, with Bader's analysis of the density", "program": "our DFT code", "known_error": "In our tests on over 100 crystals, our DFT code's and VASP's mean charges of an element differed by 0.01 e in the median, and by about 0.3 e at most, in perchlorates, where our DFT code's match a calculation with all the electrons."}, "notes": ["Sites are numbered by element in the order of the structure's list, and are given only where an element's atoms differ by 0.05 e or more.", "A Bader charge is not an oxidation state: in a salt it's usually smaller, and in an alloy it also counts how the atoms share the space.", "Our own script averages the atoms' charges, and gives any maximum of the density on a bond between two like atoms of a non-metal or metalloid to those atoms.", "Electrons between the atoms, as in an electride, count as an atom's unless the density has a maximum there.", "The values leave out spin–orbit coupling."], "structure": {"cell": {"a": 3.15, "c": 5.599}, "sites": [["W", "1a", 0, 0, 0], ["W", "1b", 0.5, 0.5, 0.3304], ["Si", "1a", 0, 0, 0.537], ["P", "1b", 0.5, 0.5, 0.7965]], "relaxed_in": "r²SCAN", "starting_structure": "a calculated one from the Alexandria database"}, "values": {"mean_charges_e": {"W": 0.35, "Si": 0.11, "P": -0.82}, "charges_of_unlike_sites_e": {"W1": 0.52, "W2": 0.19}, "mean_basin_volumes_Å3": {"W": 14.9, "Si": 11.6, "P": 14.1}}, "ground_state": {"method": "r²SCAN", "program": "our DFT code", "energy_above_hull_meV_per_atom": 83, "magnetic_order": "none"}, "run_times": {"this_property": ["Our DFT code, r²SCAN single point with Bader charges (4 atoms, 3,600 k-points): 26 s on 4 vCPUs (AMD EPYC)."]}}